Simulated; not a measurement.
{"formula": "NbAuZn", "space_group": "I4mm", "property": "Bader charges", "method": {"name": "r²SCAN, with Bader's analysis of the density", "program": "our DFT code", "known_error": "In our tests on over 100 crystals, our DFT code's and VASP's mean charges of an element differed by 0.01 e in the median, and by about 0.3 e at most, in perchlorates, where our DFT code's match a calculation with all the electrons."}, "notes": ["A Bader charge is not an oxidation state: in a salt it's usually smaller, and in an alloy it also counts how the atoms share the space.", "Our own script averages the atoms' charges, and gives any maximum of the density on a bond between two like atoms of a non-metal or metalloid to those atoms.", "Electrons between the atoms, as in an electride, count as an atom's unless the density has a maximum there.", "The values leave out spin–orbit coupling."], "structure": {"cell": {"a": 2.921, "c": 11.415}, "sites": [["Nb", "2a", 0, 0, 0], ["Au", "2a", 0, 0, 0.3189], ["Zn", "2a", 0, 0, 0.6625]], "relaxed_in": "r²SCAN", "starting_structure": "a calculated one from the Alexandria database"}, "values": {"mean_charges_e": {"Nb": 0.84, "Au": -0.8, "Zn": -0.04}, "mean_basin_volumes_Å3": {"Nb": 15.5, "Au": 19.9, "Zn": 13.4}}, "ground_state": {"method": "r²SCAN", "program": "our DFT code", "energy_above_hull_meV_per_atom": 22, "magnetic_order": "none"}, "run_times": {"this_property": ["Our DFT code, r²SCAN single point with Bader charges (3 atoms, 4,096 k-points): 24 s on 4 vCPUs (AMD EPYC)."]}}